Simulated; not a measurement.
{"formula": "KBa4Sb3O", "space_group": "I4/mcm", "property": "vacancy", "of": {"defect": "Ba vacancy", "ends_as": "K on Ba's site beside a vacancy of K", "charge": 0}, "method": {"name": "r²SCAN+rVV10 supercell, relaxed in a fixed cell", "program": "dft", "known_error": "In 25 pure metals the vacancy's energy was 0.3 eV from the measured one on average and up to 1.1 eV off, and five vacancies other than O's in compounds with a gap were 0.2 to 1.1 eV too low; no alloy or metallic compound was checked, and of magnetic compounds only two oxides, whose O vacancies were 0.3 and 0.9 eV too high."}, "notes": ["It is in a supercell of 72 atoms that repeats every 12.5 Å.", "In the compound the chemical potential of Ba is at most its element's, and wherever it is lower, the vacancy costs less by as much.", "Only the neutral defect was calculated, though in a crystal with a gap a charged one may cost less.", "The values leave out spin–orbit coupling.", "The remaining notes are on the crystal's structure and ground state.", "The gap in r²SCAN+rVV10 is typically 20 to 30% too narrow, by our tests."], "caution": "Some of these results are doubtful; see the notes after them.", "structure": {"cell": {"a": 8.839, "c": 16.552}, "sites": [["K", "4c", 0, 0, 0], ["Ba", "16l", 0.159, 0.659, 0.1546], ["Sb", "4a", 0, 0, 0.25], ["Sb", "8h", 0.3843, 0.8843, 0], ["O", "4b", 0, 0.5, 0.25]], "relaxed_in": "r²SCAN+rVV10", "starting_structure": "a calculated one from the Materials Project"}, "values": {"formation_energy_with_its_atom_put_in_its_element_eV": 4.12, "the_same_with_no_atom_moved_eV": 5.34, "element_as": "bcc Ba (space group Im-3m)", "change_of_net_moment_muB": null}, "ground_state": {"method": "r²SCAN+rVV10", "program": "dft", "energy_above_hull_meV_per_atom": 0, "magnetic_order": "none"}, "notes_on_the_results": {"notes": ["Relaxing moves the nearest atom, O, by 0.26 Å outwards. One K atom moves into the empty site and leaves its own, so the defect is an antisite beside a vacancy of K. The only distance that shortens by 0.4 Å or more, to under 3.6 Å, is K–O, from 6.05 to 2.79 Å.", "It has a moment of 1.89 μB. A state with another net moment lies within 0.01 eV of this one, so its moment is unsure. The crystal's gap in r²SCAN+rVV10 is 1.30 eV, and the vacancy leaves 2.0 empty states about 0.1 eV above the valence band.", "Many real oxides, nitrides and halides trap a hole on one or two anions beside a cation's vacancy, and a functional without exact exchange tends to spread it. So such a vacancy's empty levels may lie much deeper in the gap, and nothing here shows that it is a shallow acceptor.", "A learned potential (PET-OMat) gave DFT its first guess, and found no other low minimum by pushing the atoms around this vacancy. The potential also relaxed nearby atoms of other elements into the empty site. Only its lowest result was a further starting structure for DFT, with one K moved in from 4.2 Å away. That led to the lowest form. No run began with a new bond between the anions around the site that the K left, which might lower the form with the moved K. A form with the site still empty could persist behind a barrier, which wasn't calculated. Such a search can miss a still lower form. Also relaxed: the same site from its first guess, 0.27 eV higher (its largest move is O's 0.93 Å and its shortest new contact is Ba–O at 3.47 Å)."]}, "run_times": {"this_property": ["The learned potential PET-OMat, relaxations of a supercell with a vacancy (71 atoms, 1 defect position): 42 s on 16 vCPUs (AMD EPYC).", "r²SCAN+rVV10 relaxation in a fixed cell, 4 runs (71 atoms, 4 k-points): from 75 s (9 steps) to 1.8 min (spin-polarised, 5 steps) on 16 vCPUs, summing to 6.0 min.", "r²SCAN+rVV10 single point, 5 runs (71 atoms, spin-polarised): from 82 s to 3.5 min (both of those: 4 k-points) on 16 vCPUs, summing to 11 min.", "r²SCAN+rVV10 single point, 5 runs (71 atoms, 4 k-points, spin-polarised): 5 to 7 s each on one H100 GPU, summing to 29 s.", "r²SCAN+rVV10 single point (18 atoms, 32 k-points): 19 s on 4 vCPUs (Intel Xeon 6975P-C).", "r²SCAN+rVV10 relaxation in a fixed cell, 4 runs (4 k-points): from 59 s (72 atoms, 4 steps) to 5.2 min (71 atoms, spin-polarised, 6 steps) on 16 vCPUs (Intel Xeon), summing to 13 min.", "r²SCAN+rVV10 single point, 8 runs (71 atoms, spin-polarised): from 71 s to 6.0 min (both of those: 4 k-points) on 16 vCPUs (Intel Xeon), summing to 23 min.", "Together these used 15 vCPU-hours and 29 s of an H100.", "Its runs, timed or not, include those on the perfect crystal, but not any shared ones behind its element's energy.", "Besides those, the learned potential PET-OMat, relaxations with an atom of another element moved into the empty site: 14 min on 16 vCPUs (AMD EPYC), for 64 vacancies at once."]}}